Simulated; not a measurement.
{"material": "Er on Ga₂AsSb(110)", "family": "semiconductors under one contact", "design": {"semiconductor": "Ga2AsSb", "face": "(110)", "contact": "Er"}, "name": "Er on Ga₂AsSb(110)", "semiconductor": "Ga2AsSb", "semiconductor_face": "(110)", "contact": "Er", "contact_structure": "hcp", "contact_space_group": "P6_3/mmc", "spin": "none, so any magnetic order is left out", "terminating_element": null, "segregated_element": null, "method": "Periodic cells of alternating semiconductor and contact, each with two interfaces and its own orientation of the contact, which takes the strain. The learned potential PET-MAD chose each cell's endings and arrangement. Our DFT code then relaxed all but the semiconductor's middle in r²SCAN (PAW, 480 eV). A barrier joins r²SCAN's Fermi level to the bulk's HSE06 band edges through the electrostatic potential in that middle, with spin–orbit coupling in the valence edge. It and the interface energy are means of the cell's two interfaces. The interface energy is against the bulk semiconductor and the strained contact, whose strain energy is the learned potential's, at the chemical potentials given, which are in the middle of any range that is left free, and against the pure element for any added atoms. That with no reservoir has each cell at the potentials that favour it least, of those that the two crystals allow with the difference between the two mixed elements held as given. A relaxation has settled once its forces are under 0.12 eV/Å and the next step promises under 0.03 eV, or once they are under 0.35 eV/Å and two steps have gained under 0.03 eV.", "check_against_measurements": {"summary": "The calculated electron barriers were compared with 84 published values, for cleanly laid metals and a few silicides on 16 semiconductors, and their difference between two semiconductors under one contact was 0.42 eV off (root mean square), or 0.38 eV without two partly finished cases. Diamond, SiC, GaN and ZnO were then set aside, as their barriers had been 0.6 to 1.2 eV off in separate checks of changing the contact, and on the other eleven it was 0.30 eV off, against 0.58 eV for predicting none, with barriers that were 0.16 eV too low on average, and nearly 0.4 eV on ZnS, ZnTe and CdTe. The difference between two contacts on one III–V crystal was worse than predicting none, and so was that between two nitrides or other such compounds on Si or Ge. On Ge, counting a later comparison, six of the seven contacts that were calculated under 0.35 eV measure 0.49 to 0.60. The ordered alloys, InAs, GaSb, AlSb, AlP, BP, BAs, BeTe, CdSe, the polar faces of CdS, compound contacts on any of these but Si and Ge, hole barriers, interface energies and the effect of changing the face are unchecked.", "properties": {"electron barrier": {"bar": "missed, with an error in a change of 0.42 eV, against a bar of 0.40 and 1.50 for predicting no change, once two partly finished cases are counted", "least_change_taken_as_resolved": "0.45 eV"}}, "failed": {"a barrier's change between two contacts on one III–V crystal": "an error in a change of 0.22 eV, against a bar of 0.40 and 0.17 for predicting no change", "a barrier's change between two nitrides or other such compounds on Si or Ge": "an error in a change of 0.36 eV, against a bar of 0.40 and 0.26 for predicting no change"}}, "known_limit": "Where our DFT code holds a lanthanide's 4f shell in the core, it uses pslibrary's PAW files with an added f projector. That projector was set by agreement with VASP, so a repeat in VASP isn't wholly independent.", "notes": ["arsenic's chemical potential is against its layers as r²SCAN relaxed them, which lie much further apart than in grey arsenic", "the 4f electrons of Er are held in the core, as for a trivalent atom", "every interface is clean and at 0 K; the search lets the outer 3 to 4 Å of each crystal mix, which for a reactive metal can take up most or all of the contact, as that may be only 11 Å thick", "the search is short and can miss the lowest arrangement, and the barriers have no image lowering or band bending", "the k-mesh is shifted to leave out the zone's centre, so states at a band's very edge aren't sampled; a negative barrier means that the Fermi level lies in the band, and its size is rough", "VASP supplied the band edges' small steps from the k-mesh to the true extrema, and the spin–orbit shift", "the learned potential was given Y in place of Er", "the two mixed elements' chemical potentials differ as the energies of formation of GaAs and GaSb do, or as nearly as the contact allows", "Ga₂AsSb is an ordered crystal, which stands for the alloy with equal parts", "a parent compound's calculated gap is 0.2 to 0.4 eV too narrow, so this crystal's is probably narrower than the real alloy's"], "caution": "Some of these results are doubtful; see the notes after them.", "electron_barrier_eV": 0.05, "hole_barrier_eV": 0.37, "hse06_band_gap_eV": 0.41, "interface_energy_J_per_m2": -3.76, "interface_energy_with_no_reservoir_J_per_m2": -3.74, "values_are": "means over the cells", "cells_without_a_result": 0, "barrier_standard_error_eV": 0.14, "barrier_standard_error_is": "from the 0.14 eV by which such a contact's cells usually scatter", "chemical_potentials_against_the_elements_eV": {"Ga": -0.2, "As": -0.63, "Sb": -0.2, "Er": 0.0}, "cells": [{"contact_face": "(10-10)", "contact_strains_percent": [6.8, -6.8], "area_angstrom2": 98.6, "formula": "As30Er45Ga53Sb24", "electron_barrier_eV": 0.05, "hole_barrier_eV": 0.37, "interface_energy_J_per_m2": -3.76, "rough_electron_barriers_at_the_semiconductors_upper_and_lower_faces_from_the_field_in_its_middle_eV": [0.1, -0.01], "depth_of_the_deepest_atom_whose_bonding_differs_from_the_bulks_angstrom": 4.1, "k_mesh": [4, 2, 1], "largest_force_eV_per_angstrom": 0.091, "relaxation_settled": true, "thickest_mixed_layer_angstrom": 9.4, "contact_atoms": 45, "contact_atoms_over_3.6_angstrom_from_the_semiconductors": 0, "structure_from_the_learned_potential": {"lattice_angstrom": [[0.0, 5.905, 0.0], [-16.703, 0.0, 0.0], [9.931, 0.971, 39.942]], "species": ["Er", "Sb", "Er", "Ga", "Er", "Ga", "Ga", "As", "Er", "As", "As", "As", "Er", "Er", "Er", "Er", "Ga", "Er", "Er", "Ga", "Sb", "Sb", "Ga", "Sb", "Ga", "Ga", "Ga", "Er", "Er", "Er", "Er", "Ga", "Ga", "As", "Er", "Ga", "As", "As", "As", "Ga", "Ga", "Ga", "Ga", "Sb", "Ga", "Sb", "Sb", "Sb", "As", "Ga", "As", "Ga", "As", "Ga", "As", "Ga", "Ga", "Sb", "Ga", "Sb", "Ga", "Sb", "Ga", "Sb", "As", "Ga", "As", "Ga", "As", "Ga", "As", "Ga", "Ga", "Sb", "Ga", "Sb", "Ga", "Sb", "Ga", "Sb", "As", "Ga", "As", "Ga", "As", "Ga", "As", "Ga", "Ga", "Sb", "Ga", "Sb", "Ga", "Sb", "Ga", "Sb", "As", "As", "As", "As", "Ga", "Ga", "Ga", "Ga", "Ga", "Ga", "Ga", "Sb", "Sb", "Sb", "Er", "Ga", "As", "Er", "Er", "Er", "Ga", "Sb", "Er", "Er", "As", "Er", "As", "Er", "Ga", "Ga", "As", "Er", "Er", "Er", "As", "Er", "Ga", "Er", "Er", "Er", "As", "Er", "Er", "Er", "Er", "Er", "Er", "Er", "Er", "Er", "Er", "Er", "Er", "Er", "Er", "Er"], "cartesian_positions_angstrom": [[-7.014, 5.664, -18.726], [-9.542, 3.777, -20.002], [-12.104, 3.554, -17.781], [-3.446, 5.13, -18.328], [-16.962, 4.929, -17.0], [-2.649, 0.655, -16.324], [-2.594, 3.199, -16.455], [-12.597, 0.549, -18.036], [-5.316, 4.836, -15.853], [-14.505, 3.381, -16.016], [-6.26, 1.779, -15.929], [-10.201, 3.297, -15.701], [-10.333, 6.274, -15.65], [-14.083, 0.378, -15.428], [-12.362, 3.391, -13.961], [-4.163, 1.69, -14.077], [-2.611, 4.718, -14.425], [-0.355, 2.392, -14.472], [-7.957, 2.995, -13.779], [-12.212, 0.36, -13.149], [-8.412, 5.99, -13.228], [-0.076, -0.515, -13.652], [-4.591, 4.835, -12.87], [-14.513, 1.99, -12.28], [-10.425, 1.983, -12.122], [-5.485, 2.74, -11.843], [-2.647, 2.992, -12.083], [-10.319, 4.878, -11.086], [-14.749, 4.945, -11.297], [-2.107, 6.093, -11.118], [-6.389, 6.104, -10.815], [-8.938, 1.914, -9.942], [-16.341, 1.996, -9.986], [-12.619, 4.744, -9.455], [-12.483, 1.847, -9.873], [-6.003, 3.135, -9.452], [-8.198, 4.345, -9.302], [-0.165, 4.52, -9.442], [-4.164, 4.862, -9.231], [-2.31, 3.206, -9.624], [-8.417, 5.763, -7.278], [-16.646, 5.776, -7.3], [-12.565, 5.823, -7.238], [-10.44, 1.558, -7.448], [-4.124, 5.946, -7.106], [-6.27, 1.487, -7.342], [-14.645, 1.606, -7.507], [-2.041, 1.571, -7.41], [-12.527, 4.429, -5.22], [-14.615, 3.055, -5.22], [-8.351, 4.429, -5.22], [-10.439, 3.055, -5.22], [-4.176, 4.429, -5.22], [-6.264, 3.055, -5.22], [-16.703, 4.429, -5.22], [-2.088, 3.055, -5.22], [-12.527, 5.803, -3.132], [-14.615, 1.476, -3.132], [-8.351, 5.803, -3.132], [-10.439, 1.476, -3.132], [-4.176, 5.803, -3.132], [-6.264, 1.476, -3.132], [-16.703, 5.803, -3.132], [-2.088, 1.476, -3.132], [-12.527, 4.429, -1.044], [-14.615, 3.055, -1.044], [-8.351, 4.429, -1.044], [-10.439, 3.055, -1.044], [-4.176, 4.429, -1.044], [-6.264, 3.055, -1.044], [-16.703, 4.429, -1.044], [-2.088, 3.055, -1.044], [-12.527, 5.803, 1.044], [-14.615, 1.476, 1.044], [-8.351, 5.803, 1.044], [-10.439, 1.476, 1.044], [-4.176, 5.803, 1.044], [-6.264, 1.476, 1.044], [-16.703, 5.803, 1.044], [-2.088, 1.476, 1.044], [-12.527, 4.429, 3.132], [-14.615, 3.055, 3.132], [-8.351, 4.429, 3.132], [-10.439, 3.055, 3.132], [-4.176, 4.429, 3.132], [-6.264, 3.055, 3.132], [-16.703, 4.429, 3.132], [-2.088, 3.055, 3.132], [-12.527, 5.803, 5.22], [-14.615, 1.476, 5.22], [-8.351, 5.803, 5.22], [-10.439, 1.476, 5.22], [-4.176, 5.803, 5.22], [-6.264, 1.476, 5.22], [-16.703, 5.803, 5.22], [-2.088, 1.476, 5.22], [-4.227, 4.411, 7.149], [-8.36, 4.331, 7.324], [-16.712, 4.504, 7.321], [-12.47, 4.617, 7.412], [-2.089, 3.143, 7.256], [-14.492, 3.122, 7.337], [-6.254, 2.85, 7.505], [-10.549, 2.951, 7.506], [-4.887, 0.453, 8.48], [-11.608, 0.767, 8.967], [-0.408, 6.117, 9.209], [-2.396, 1.907, 9.584], [-14.67, 1.476, 9.607], [-8.206, 1.65, 10.271], [-8.077, 4.613, 10.188], [-10.778, 3.083, 10.347], [-5.293, 4.769, 10.474], [-15.258, 4.38, 10.345], [-5.237, 1.862, 10.965], [-2.514, 4.77, 10.937], [-10.503, 6.084, 11.212], [-12.808, 4.42, 11.997], [-0.163, 1.502, 12.056], [-12.939, 1.484, 12.222], [-0.329, 4.328, 12.687], [-8.643, 1.666, 13.388], [-8.322, 4.549, 13.238], [-5.54, 4.724, 13.226], [-3.157, 0.557, 13.326], [-5.562, 1.69, 13.909], [-15.055, 1.469, 14.589], [-14.668, 4.405, 14.321], [-10.868, 4.873, 14.265], [-2.605, 3.2, 14.441], [-5.099, 3.357, 15.866], [-12.42, 1.774, 15.774], [-9.554, 1.007, 16.555], [-7.552, 5.007, 15.949], [-0.891, 0.114, 15.071], [-4.303, 0.303, 16.298], [-12.65, 4.689, 16.527], [-0.065, 3.058, 16.972], [-3.366, 3.158, 18.322], [-6.806, 2.347, 17.944], [-10.222, 3.499, 17.86], [-13.678, 3.246, 18.926], [-1.743, 6.004, 18.252], [-4.748, 6.055, 19.958], [-8.101, 5.541, 19.399], [-11.444, 6.415, 18.898], [-14.964, 6.178, 17.525], [-0.234, 1.83, 20.439], [-5.252, 3.013, 21.502], [-8.452, 2.621, 21.081], [-11.52, 3.367, 21.602], [-14.955, 3.84, 22.441]]}, "structure_relaxed_in_r2scan": {"lattice_angstrom": [[0.0, 5.905, 0.0], [-16.703, 0.0, 0.0], [10.644, 0.112, 39.065]], "species": ["Er", "Sb", "Er", "Ga", "Er", "Ga", "Ga", "As", "Er", "As", "As", "As", "Er", "Er", "Er", "Er", "Ga", "Er", "Er", "Ga", "Sb", "Sb", "Ga", "Sb", "Ga", "Ga", "Ga", "Er", "Er", "Er", "Er", "Ga", "Ga", "As", "Er", "Ga", "As", "As", "As", "Ga", "Ga", "Ga", "Ga", "Sb", "Ga", "Sb", "Sb", "Sb", "As", "Ga", "As", "Ga", "As", "Ga", "As", "Ga", "Ga", "Sb", "Ga", "Sb", "Ga", "Sb", "Ga", "Sb", "As", "Ga", "As", "Ga", "As", "Ga", "As", "Ga", "Ga", "Sb", "Ga", "Sb", "Ga", "Sb", "Ga", "Sb", "As", "Ga", "As", "Ga", "As", "Ga", "As", "Ga", "Ga", "Sb", "Ga", "Sb", "Ga", "Sb", "Ga", "Sb", "As", "As", "As", "As", "Ga", "Ga", "Ga", "Ga", "Ga", "Ga", "Ga", "Sb", "Sb", "Sb", "Er", "Ga", "As", "Er", "Er", "Er", "Ga", "Sb", "Er", "Er", "As", "Er", "As", "Er", "Ga", "Ga", "As", "Er", "Er", "Er", "As", "Er", "Ga", "Er", "Er", "Er", "As", "Er", "Er", "Er", "Er", "Er", "Er", "Er", "Er", "Er", "Er", "Er", "Er", "Er", "Er", "Er"], "cartesian_positions_angstrom": [[-7.559, 6.336, -18.088], [-9.942, 4.633, -19.196], [-12.826, 4.344, -17.72], [-4.905, 5.139, -18.385], [-16.98, 5.507, -16.229], [-3.213, -0.086, -16.68], [-1.888, 2.101, -16.499], [-13.531, 1.184, -18.469], [-5.727, 4.895, -15.267], [-14.68, 3.921, -15.62], [-6.468, 1.872, -15.42], [-11.196, 2.86, -16.035], [-10.256, 6.483, -14.895], [-13.709, 1.071, -15.527], [-12.435, 3.784, -13.791], [-3.614, 1.274, -14.043], [-2.828, 3.971, -15.096], [-0.107, 2.479, -14.118], [-7.56, 2.181, -12.831], [-12.387, 0.685, -12.893], [-8.117, 5.025, -13.42], [-0.804, -0.466, -13.276], [-4.114, 4.43, -12.817], [-14.545, 2.298, -12.092], [-10.515, 2.237, -12.118], [-4.905, 2.219, -11.712], [-2.286, 2.84, -11.988], [-10.216, 5.119, -11.204], [-15.004, 5.296, -11.276], [-2.201, 6.054, -10.668], [-6.13, 5.578, -10.996], [-8.998, 1.877, -10.039], [-16.315, 1.925, -9.756], [-12.62, 4.959, -9.638], [-12.446, 2.088, -9.821], [-6.151, 2.795, -9.592], [-8.205, 4.305, -9.413], [-0.106, 4.42, -9.328], [-4.218, 4.614, -9.163], [-2.293, 3.096, -9.492], [-8.351, 5.685, -7.325], [-16.575, 5.77, -7.268], [-12.509, 5.788, -7.311], [-10.363, 1.517, -7.474], [-4.162, 5.887, -7.141], [-6.282, 1.459, -7.319], [-14.565, 1.602, -7.447], [-2.034, 1.477, -7.344], [-12.527, 4.429, -5.22], [-14.615, 3.055, -5.22], [-8.351, 4.429, -5.22], [-10.439, 3.055, -5.22], [-4.176, 4.429, -5.22], [-6.264, 3.055, -5.22], [-16.703, 4.429, -5.22], [-2.088, 3.055, -5.22], [-12.527, 5.803, -3.132], [-14.615, 1.476, -3.132], [-8.351, 5.803, -3.132], [-10.439, 1.476, -3.132], [-4.176, 5.803, -3.132], [-6.264, 1.476, -3.132], [-16.703, 5.803, -3.132], [-2.088, 1.476, -3.132], [-12.527, 4.429, -1.044], [-14.615, 3.055, -1.044], [-8.351, 4.429, -1.044], [-10.439, 3.055, -1.044], [-4.176, 4.429, -1.044], [-6.264, 3.055, -1.044], [-16.703, 4.429, -1.044], [-2.088, 3.055, -1.044], [-12.527, 5.803, 1.044], [-14.615, 1.476, 1.044], [-8.351, 5.803, 1.044], [-10.439, 1.476, 1.044], [-4.176, 5.803, 1.044], [-6.264, 1.476, 1.044], [-16.703, 5.803, 1.044], [-2.088, 1.476, 1.044], [-12.527, 4.429, 3.132], [-14.615, 3.055, 3.132], [-8.351, 4.429, 3.132], [-10.439, 3.055, 3.132], [-4.176, 4.429, 3.132], [-6.264, 3.055, 3.132], [-16.703, 4.429, 3.132], [-2.088, 3.055, 3.132], [-12.527, 5.803, 5.22], [-14.615, 1.476, 5.22], [-8.351, 5.803, 5.22], [-10.439, 1.476, 5.22], [-4.176, 5.803, 5.22], [-6.264, 1.476, 5.22], [-16.703, 5.803, 5.22], [-2.088, 1.476, 5.22], [-4.229, 4.439, 7.171], [-8.356, 4.434, 7.415], [-16.691, 4.506, 7.312], [-12.448, 4.591, 7.427], [-2.077, 3.146, 7.273], [-14.457, 3.11, 7.337], [-6.288, 2.967, 7.388], [-10.465, 2.99, 7.373], [-4.917, 0.529, 8.459], [-10.889, 2.276, 9.69], [-0.431, 6.085, 9.233], [-2.396, 1.962, 9.618], [-14.796, 1.584, 9.649], [-8.184, 1.846, 10.324], [-8.174, 4.806, 10.418], [-11.247, 4.825, 9.947], [-5.351, 4.85, 10.463], [-15.159, 4.493, 10.413], [-5.206, 1.955, 10.902], [-2.549, 4.871, 10.934], [-10.358, 6.672, 11.593], [-12.788, 4.456, 12.227], [-0.217, 1.567, 12.038], [-13.058, 1.515, 12.122], [-0.313, 4.419, 12.621], [-8.19, 1.833, 13.496], [-8.195, 4.721, 13.374], [-5.464, 4.922, 13.208], [-3.031, 0.738, 13.235], [-5.27, 1.956, 13.748], [-15.082, 1.552, 14.469], [-14.788, 4.434, 14.392], [-10.732, 5.254, 14.345], [-2.449, 3.396, 14.446], [-4.966, 3.612, 15.784], [-12.47, 2.112, 15.627], [-9.468, 1.556, 16.188], [-7.6, 5.22, 16.188], [-0.858, 0.291, 15.093], [-4.149, 0.448, 16.058], [-12.633, 4.853, 16.416], [-0.002, 3.107, 17.115], [-3.308, 2.972, 18.151], [-6.733, 2.332, 17.408], [-10.233, 3.771, 17.919], [-13.478, 3.378, 18.901], [-1.666, 5.944, 18.228], [-5.085, 5.688, 19.254], [-8.091, 4.071, 20.353], [-11.474, 6.698, 18.282], [-14.892, 6.318, 17.439], [-0.061, 1.763, 20.53], [-5.253, 2.657, 21.239], [-8.424, 1.003, 19.688], [-10.945, 2.418, 21.411], [-14.596, 3.569, 22.524]]}}], "notes_on_the_results": {"notes": ["in cell 1 none of the contact's atoms is clear of the semiconductor's, so the Fermi level is the reacted layer's, which needn't be a metal", "at electron barriers under 0.19 eV the Fermi level is inside r²SCAN's own conduction band, whose electrons may hold the barrier up", "in its cell the two crystals have mixed, so the interface isn't abrupt: the barrier there is that of the mixed layer found, and not of the contact's own crystal and face, and the interface energy includes the heat of that reaction, as far as this thin cell and short search let it go", "in cell 1 the thin contact has sheared, changed its structure or lost its order, as most atoms in its middle have left its crystal's sites, and the interface energy includes what that gained", "the learned potential has this contact's own cell up to 4% from r²SCAN's, so its choice of cells, and the strain energy that the interface energy rests on, are less sure"]}, "run_times": ["structure search with the learned potential PET-MAD, 3 runs (147 to 157 atoms): 480 to 772 s each on 16 vCPUs (AMD EPYC).", "r²SCAN relaxation in our DFT code (152 atoms): 1,151 s on 16 vCPUs (AMD EPYC).", "r²SCAN single point in our DFT code (152 atoms): 485 s on 60 vCPUs (Intel Xeon)."]}